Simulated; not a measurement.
{"formula": "BaTi5O11", "space_group": "P2_1/c", "property": "point defect", "of": {"defect": "C on O's site", "site": ["O", "4e", 0.2114, 0.5716, 0.6713]}, "method": {"name": "HSE06 supercell at one k-point, with the atoms relaxed from where r²SCAN left them after a search in PBEsol, and corrected for its size, with r²SCAN's changes of energy in a larger supercell of 272 atoms", "program": "VASP 6.6.1, with our DFT code for the band gap and the permittivities, and pydefect 0.10.1 for the correction", "known_error": "Only two deep acceptors' levels were checked, which were 0.06 and 0.13 eV deeper than measured; those tests had no larger supercell and no relaxation in the hybrid."}, "notes": ["In such a compound of Ti, HSE06's gap may be too wide as well as too narrow, and the levels' depths err with it.", "The remaining notes are on the crystal's structure and ground state.", "In a wide-gap oxide of Ti, V, Nb, Ta, Mo or W, the gap in r²SCAN is typically 0 to 15% below the measured edge of absorption, by our tests."], "caution": "Some of these results are doubtful; see the notes after them.", "values": {"host_band_gap_eV": 4.37, "stable_charges": [4, 0, -2], "further_charges_may_be_stable": true, "transition_levels": [{"charges": "+4/0", "above_valence_band_eV": 3.45, "below_conduction_band_eV": 0.91}, {"charges": "0/-2", "above_valence_band_eV": 3.45, "below_conduction_band_eV": 0.91}]}, "structure": {"cell": {"a": 7.545, "b": 14.091, "c": 9.939, "beta": 130.28}, "sites": [["Ba", "4e", 0.0344, 0.0823, 0.2346], ["Ti", "4e", 0.0239, 0.661, 0.6559], ["Ti", "4e", 0.2395, 0.1758, 0.6894], ["Ti", "4e", 0.295, 0.6611, 0.0512], ["Ti", "4e", 0.4764, 0.5095, 0.7314], ["Ti", "4e", 0.4906, 0.1743, 0.07], ["O", "4e", 0.0195, 0.6037, 0.84], ["O", "4e", 0.0123, 0.7477, 0.0063], ["O", "4e", 0.2114, 0.5716, 0.6713], ["O", "4e", 0.2346, 0.2394, 0.8709], ["O", "4e", 0.2474, 0.0871, 0.0254], ["O", "4e", 0.2666, 0.7412, 0.8749], ["O", "4e", 0.2809, 0.0833, 0.5835], ["O", "4e", 0.2991, 0.5909, 0.2281], ["O", "4e", 0.4799, 0.2412, 0.2428], ["O", "4e", 0.4988, 0.0979, 0.9119], ["O", "4e", 0.5063, 0.5745, 0.1065]], "relaxed_in": "r²SCAN", "starting_structure": "a measured one from the Crystallography Open Database"}, "ground_state": {"method": "r²SCAN", "program": "our DFT code", "energy_above_hull_meV_per_atom": 1, "magnetic_order": "none"}, "notes_on_the_results": {"notes": ["Charges from +4 to −2 were calculated, in a supercell of 136 atoms whose images lie 9.9 Å apart. There, at one mean-value k-point, away from Γ, VASP relaxed 160 defect structures with PBEsol, and then, with r²SCAN, the best at each charge that the defect held. A relaxation stops, often at its first step in the second functional, once it is predicted to gain under 4 meV more in the first or 8 meV in the second, and that gain is counted. One that runs out of steps may have up to 50 meV left. The size correction (after Kumagai and Oba) uses a static permittivity of 41 to 60 by axis. Each of three sites of O had its own search through the charges. The numbers here are for the site O3, on which the defect costs least in r²SCAN, to within 0.05 eV, at a charge of +4. Of the eleven sites that O has, only three were calculated.", "VASP then relaxed the perfect cell and eight of the defect's structures in HSE06, on the same lattice. The perfect cell's atoms moved by up to 0.05 Å, which gained 0.20 eV, and the defect's structures were given the same moves beforehand. The valence-band top is the perfect cell's highest level, moved by r²SCAN's step from its k-point to the true top. The gap of 4.37 eV is HSE06's by our DFT code on r²SCAN's structure, plus the 0.08 eV by which relaxing widened it at the cell's k-point.", "With r²SCAN, VASP also relaxed the states that are stable or nearly so in a larger supercell, of 272 atoms whose images lie 15.3 Å apart, and corrected them likewise. That changed their energies by +0.04 eV at +4, −0.03 eV at +3, +0.02 eV at +2, 0.00 eV at +1, −0.04 eV at 0, 0.00 eV at −1 and +0.03 eV at −2. HSE06 wasn't run in that cell, and its energies at those charges are given the same changes.", "As the Fermi level rises through the gap, the defect's charge goes from +4 to 0, then −2. (+4/0) lies 3.45 eV above the valence-band top and 0.91 eV below the conduction-band bottom. It takes more than one electron at once (negative U), and there the charge +3 lies 0.07 eV higher, +2 lies 0.20 eV higher and +1 lies 0.11 eV higher. (0/−2) lies 3.45 eV above the valence-band top and 0.91 eV below the conduction-band bottom. It takes more than one electron at once (negative U), and there the charge −1 lies 0.20 eV higher.", "Counting from the valence-band top, the study from r²SCAN's energies, in HSE06's gap of 4.29 eV on r²SCAN's structure, has (+4/−2) at 3.30 eV.", "At a charge of −2, it has 2 Ti at 1.82 Å, where O had 2 Ti at 1.81 to 1.89 Å. At a charge of 0, it has 1 O at 1.39 Å and 2 Ti at 1.92 to 1.96 Å, where O had 2 Ti at 1.81 to 1.89 Å, and lies 0.6 Å off the site, and one O atom has moved 0.8 Å towards the defect's site. At a charge of +4, it has 2 O at 1.29 Å, where O had 2 Ti at 1.81 to 1.89 Å (of which 2 Ti are now 2.23 to 3.42 Å away), and lies 1.9 Å off the site.", "At a charge of +2 it can rearrange, but the best such structure that was found misses being stable by 0.20 eV where it comes nearest: it has 1 O at 1.24 Å and 1 Ti at 2.06 Å, where O had 2 Ti at 1.81 to 1.89 Å (of which 1 Ti is now 2.16 Å away), and lies 0.4 Å off the site, and one O atom has moved 1.2 Å towards the defect's site.", "The defect's own relaxation in HSE06 gained 0.08 eV at +4, 0.30 eV at +3, 0.06 eV at +2, 0.05 eV at +1, 0.05 eV at 0, 0.02 eV at −1 and 0.02 eV at −2.", "The following capture's numbers are only for information, and aren't settled, since one of its two states isn't counted as stable. At a charge of −2 the defect can capture a hole from the valence-band top, which frees 3.26 eV. The atoms then move, by 1.4 amu^½ Å in mass-weighted distance, and give 0.87 eV to phonons, so the emission peaks at 2.39 eV. Of that relaxation, 0.27 eV is the correction for the cell's size, mostly for the ions' polarisation beyond it. The motion and its forces are only those within the cell. By the forces that set off that motion, the phonons' mean energy is 75 meV, and so the Huang–Rhys factor is 12. That makes the band 0.60 eV wide at half its height in the cold, and 0.63 eV at 300 K. The two states' parabolas cross 1.6 eV up, which is the classical barrier to capture without light. Any error in HSE06's gap passes into these energies. This capture is at the level (−1/−2), 3.26 eV above the valence-band top and 1.11 eV below the conduction-band bottom. That isn't among the levels above, since the state at a charge of −1 misses being stable by 0.20 eV where it comes nearest. In that state, with one unpaired electron and 62% of the atoms' spin on one C, it has 2 Ti at 1.90 to 1.94 Å, where O had 2 Ti at 1.81 to 1.89 Å.", "The levels on the other sites are only for information, and are from r²SCAN's energies in the first supercell, counted from HSE06's valence-band top. On O8 it costs 0.72 eV more in mid-gap, and has (+4/−2) at 3.04 eV. On O9 it costs 0.69 eV more in mid-gap, and has (+4/+2) at 2.94 eV; (+2/−2) at 3.16 eV.", "No charge more positive than +4 was calculated, though it may reach one, so a level may be missing. Only the nearest neighbours are listed, so longer bonds may be left out. An element's sites are numbered in the order in which the structure lists them."]}, "run_times": {"this_property": ["Our DFT code, r²SCAN single point (68 atoms, 12 k-points): 27 s on 4 vCPUs (Intel Xeon 6975P-C).", "Our DFT code, HSE06 single point with band energies (68 atoms, 8 k-points, bands at 4 k-points): 9.8 min on 32 vCPUs (Intel Xeon).", "Our DFT code, r²SCAN single point with band energies (68 atoms, 24 k-points, bands at 4 k-points): 56 s on 4 vCPUs (AMD EPYC 9R45).", "Our DFT code, r²SCAN DFPT Γ-point phonons, permittivity and Born charges with their ground state (68 atoms, 12 k-points, further k-points of its own for the field's response): 8.8 min on 16 vCPUs (AMD EPYC).", "pydefect, finite-size charge corrections, 161 runs: 2 to 12 s each on 4 vCPUs, summing to 8.6 min.", "Its runs, timed or not, include those on the perfect crystal, and the semilocal search for the defect's structures."]}}